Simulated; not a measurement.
{"formula": "Cs2GdHoSe4", "space_group": "P-3m1", "property": "relaxed structure and formation energy", "method": {"name": "r²SCAN+rVV10", "program": "our DFT code"}, "notes": ["A learned potential took the relaxation's first steps, and DFT finished it. No distortion of lower symmetry was looked for, except any that an order of spins or orbitals brings, so the crystal may be unstable against one.", "The hull is built from a list of measured and predicted phases of these elements, in the same method. Most of those were relaxed by a learned potential and then loosely by DFT, which in a few left the potential's cell as it was.", "A label such as Se1 counts that element's sites, in the structure's order.", "Our list of phases has no other structure of this formula, so none was compared.", "Ho is calculated as trivalent, with its 4f electrons held in the core, so their moment and levels are left out. Its PAW file is pslibrary's, regenerated with an added f projector that was set by agreement with VASP.", "Holding 4f in the core leaves false steps in formation energy from one lanthanide to the next. The energy above the hull mostly cancels these steps. A frozen 4f shell overstates the lanthanides' contraction. In our r²SCAN tests against measured cells, insulators' volumes were typically 2% too large with Pr or Nd and 1 to 2% too small with Dy to Tm, against 0.5% too large with Y, La or Lu.", "Its gap is called direct or indirect in the zone of the magnetic cell, which is twice as large as the crystal's primitive cell and folds its bands.", "The gap in r²SCAN+rVV10 is usually too narrow, but the 4f levels that are left out, above all Pr's and Tb's, can really lie inside a wide gap, and make the real one narrower still.", "r²SCAN+rVV10 can choose the wrong magnetic order, or give one to a crystal that really has none."], "values": {"formation_energy_eV_per_atom": -2.027, "energy_above_hull_meV_per_atom": 1, "band_gap_eV": 2.19, "gap_is_direct": true, "least_direct_gap_eV": 2.19, "density_g_per_cm3": 5.87, "volume_Å3_per_atom": 31.96, "magnetic_order_without_the_4f_moments_of_Ho": "antiferromagnetic", "kind_of_order_is_decided_in_this_method": true, "net_moment_without_the_4f_moments_of_Ho_μB_per_formula_unit": 0.0, "dimensions_of_bonding": 3, "is_polar": false, "nearest_neighbours_Å": {"Ho–Se": 2.88, "Gd–Se": 2.9, "Cs–Se": 3.56}, "neighbours": {"Cs": "6 Se at 3.56 Å [distorted CsSe₆ trigonal prism]", "Gd": "6 Se at 2.90 Å [GdSe₆ octahedron, angles 87 to 93°]", "Ho": "6 Se at 2.88 Å [HoSe₆ octahedron, angles 86 to 94°]", "Se1": "3 Ho at 2.88 Å and 3 Cs at 3.56 Å", "Se2": "3 Gd at 2.90 Å and 3 Cs at 3.56 Å"}, "lowest_mixture_of_other_formulas": [{"formula": "CsGdSe2", "space_group": "P6_3/mmc", "share_of_atoms": 0.5, "formation_energy_eV_per_atom": -2.014, "structure_is_by_analogy": true}, {"formula": "CsHoSe2", "space_group": "P6_3/mmc", "share_of_atoms": 0.5, "formation_energy_eV_per_atom": -2.042, "structure_is_by_analogy": true}], "energy_above_that_mixture_meV_per_atom": 1}, "structure": {"cell": {"a": 4.217, "c": 16.598}, "sites": [["Cs", "2d", "1/3", "2/3", 0.2515], ["Gd", "1a", 0, 0, 0], ["Ho", "1b", 0, 0, 0.5], ["Se", "2d", "1/3", "2/3", 0.5921], ["Se", "2d", "1/3", "2/3", 0.9047]], "relaxed_in": "r²SCAN+rVV10", "before_relaxation": {"source": "a calculated one from the Open Quantum Materials Database", "space_group": "P-3m1", "cell": {"a": 4.266, "c": 16.693}, "sites": [["Cs", "2d", "1/3", "2/3", 0.2509], ["Gd", "1a", 0, 0, 0], ["Ho", "1b", 0, 0, 0.5], ["Se", "2d", "1/3", "2/3", 0.592], ["Se", "2d", "1/3", "2/3", 0.9056]]}}, "notes_on_the_results": {"notes": ["Through its 6 Se, Gd shares edges with 6 Gd. Through its 6 Se, Ho shares edges with 6 Ho. That count leaves out Cs.", "The formation energy is relative to bcc Cs, ferromagnetic hcp Gd, hcp Ho (taken without spin, though weak 5d moments would lower that metal by about 20 meV per atom in r²SCAN with 4f frozen) and trigonal Se."], "on_the_method": {"known_error": "On compounds with a large volume per atom in our tests, it missed measured formation enthalpies by 0.06 eV per atom and volumes by 1.7% on average. Its competing phases and elements may have used any of our builds. Put on one zero, their energies agreed within 0.13 meV per atom in nine of ten, but about one magnetic run in fifty ended in another state."}}, "run_times": {"relaxation_and_ground_state": ["The learned potential PET-OMat, first guess at the structure, which DFT may not use (8 atoms): 8 s on 4 vCPUs (Intel Xeon).", "Our DFT code, r²SCAN+rVV10 single point, 7 runs (spin-polarised): from 8 s (8 atoms, 50 k-points, light settings) to 32 s (16 atoms, 25 k-points, light settings) on 4 vCPUs (Intel Xeon), summing to 1.9 min.", "Our DFT code, r²SCAN+rVV10 single point, 5 runs (spin-polarised): from 8 s (8 atoms, 225 k-points) to 52 s (16 atoms, 150 k-points) on 16 vCPUs, summing to 2.5 min.", "Our DFT code, r²SCAN+rVV10 relaxation (8 atoms, 36 k-points, spin-polarised, 5 steps): 48 s on 4 vCPUs (Intel Xeon).", "Our DFT code, r²SCAN+rVV10 single point with band energies, 2 runs (16 atoms, 150 k-points, spin-polarised): 92 s (bands at 55 k-points) and 1.7 min (bands at 20 k-points) on 16 vCPUs (Intel Xeon).", "Together these used 1.7 vCPU-hours."]}}